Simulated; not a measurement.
{"formula": "Ca2MnReO6", "space_group": "P2_1/c", "property": "magnetic moments under pressure", "method": {"name": "r²SCAN+U (U = 1.7 eV on Mn), from cells of slightly less and more volume with the shape and atoms relaxed, at 0 K", "program": "dft", "known_error": "In our tests of r²SCAN on three strongly magnetic metals, the net moment's fall with pressure was within 12% of the measured one in two of them, but three times too small in YFe₂, and in 29 crystals whose d ln m/d ln V was 1 or more, another meta-GGA found no magnetic order in half, and typically differed by a factor of two in the rest."}, "notes": ["The values leave out spin–orbit coupling.", "The remaining notes are on the crystal's structure and ground state.", "The magnetic orders were compared without spin–orbit coupling, which is strong on Re, and can change which is lowest.", "r²SCAN+U can choose the wrong magnetic order, or give one to a crystal that really has none."], "caution": "The crystal's structure or ground state is in some doubt; see the notes after the results.", "values": {"log_moment_slope_with_log_volume": 0.38, "hydrostatic_bulk_modulus_GPa": 141}, "structure": {"cell": {"a": 5.428, "b": 5.632, "c": 9.424, "beta": 124.38}, "sites": [["Ca", "4e", 0.2318, 0.0595, 0.7444], ["Mn", "2a", 0, 0, 0], ["Re", "2d", 0.5, 0, 0.5], ["O", "4e", 0.1596, 0.1872, 0.4519], ["O", "4e", 0.2741, 0.7207, 0.4467], ["O", "4e", 0.3585, 0.0349, 0.2602]], "relaxed_in": "r²SCAN+U (U = 1.7 eV on Mn)", "starting_structure": "a calculated one from the Materials Project"}, "ground_state": {"method": "r²SCAN+U", "program": "dft", "energy_above_hull_meV_per_atom": 0, "magnetic_order": "ferrimagnetic", "kind_of_order_is_decided_in_this_method": false}, "notes_on_the_results": {"notes": ["With 2% less and more volume (steps of 0.02 in ln V), and the shape and atoms relaxed, in the same magnetic order, the pressure changes by +2.94 and −2.69 GPa, which is a bulk modulus of 141 GPa. Each 1% of volume changes a by 0.36%, b by 0.31% and c by 0.37%, and the angles too.", "The integral of the spin density's size, which is 0.56 μB per atom, changes by −0.79% when squeezed and by +0.73% when stretched, so d ln m/d ln V is 0.38. The net moment doesn't change.", "The remaining notes are on the crystal's structure and ground state.", "The magnetic order is undecided, since the lowest states are too close to rank with confidence.", "The gap depends on the order: in r²SCAN+U and on the same k-points, another state, with opposed spins and no net moment, has a gap of 0.36 eV.", "The crystal comes out as a metal with its U, which suits insulators: a U favours moments, and an order of charges or orbitals that would open a gap can be missed."]}, "run_times": {"this_property": ["r²SCAN+U relaxation in a fixed cell, 7 runs (20 atoms, 378 k-points, spin-polarised): from 51 s (1 step) to 2.1 min (5 steps) on 16 vCPUs (AMD EPYC), summing to 12 min."]}}